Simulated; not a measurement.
{"formula": "Sr2SnGeTe4", "space_group": "P2/m", "property": "Mössbauer parameters", "of": {"nucleus": "119Sn"}, "method": {"name": "r²SCAN+rVV10", "program": "dft", "known_error": "In our tests its isomer shifts missed 27 measured ones by 0.12 mm/s on average, and its splittings were typically a quarter off, and too large for tin(II)."}, "notes": ["The parameters are for atoms at rest. Velocities are for the γ ray of 23.87 keV. The splitting has the sign of eQVzz, for the excited level's tabulated quadrupole moment Q of −132 mb (Stone, IAEA, INDC(NDS)-0833, 2021).", "The isomer shift is against CaSnO₃ or SnO₂, from the density at the nucleus by a straight line that is fitted to the measured shifts of 27 sites. How well it ranks similar crystals hasn't been tested.", "Spin–orbit coupling is left out, which can move the gradients at and beside Sn and Te. In our tests it moved some heavy elements' by next to nothing, and Bi's in Bi₂Se₃ by over half.", "The remaining notes are on the crystal's structure and ground state.", "The gap in r²SCAN+rVV10 is typically 20 to 30% too narrow, by our tests.", "With spin–orbit coupling a gap in r²SCAN+rVV10 is usually too narrow, so it needn't be nearer the real one than the gap without."], "structure": {"cell": {"a": 7.858, "b": 4.532, "c": 7.94, "beta": 109.21}, "sites": [["Sr", "1a", 0, 0, 0], ["Sr", "1e", 0.5, 0.5, 0], ["Sn", "1f", 0, 0.5, 0.5], ["Ge", "1g", 0.5, 0, 0.5], ["Te", "2m", 0.2525, 0, 0.7331], ["Te", "2n", 0.2655, 0.5, 0.2727]], "relaxed_in": "r²SCAN+rVV10", "starting_structure": "a calculated one from the Alexandria database"}, "values": {"sites": {"Sn": {"isomer_shift_mm_per_s": 3.83, "quadrupole_splitting_mm_per_s": -0.12, "Vzz_1e21_V_per_m2": 1.5, "asymmetry": 0.02, "Vzz_axis": "at 55° to its shortest bond (to Te)"}}}, "ground_state": {"method": "r²SCAN+rVV10", "program": "dft", "energy_above_hull_meV_per_atom": 102, "magnetic_order": "none"}, "notes_on_the_results": {"notes": ["By Löwdin's projections, Sn's valence shell holds 1.92 s and 1.80 p electrons, of which the p orbital along the axis of Vzz holds 0.59 electrons, and the two across it 0.61 each on average. These counts move charge from anions to cations, so they compare only between sites with like neighbours, and to about 0.03 electron. In our tests an imbalance of under 0.2 electron followed the gradient poorly. In a few test crystals an s electron was worth about +3.6 mm/s of shift, and a p electron −0.4."]}, "run_times": {"this_property": ["r²SCAN+rVV10 single point with electric field gradients (8 atoms, 128 k-points): 30 s on 4 vCPUs (Intel Xeon).", "r²SCAN+rVV10 single point (8 atoms, 128 k-points): 63 s on 4 vCPUs (Intel Xeon).", "Together these used 6.2 vCPU-minutes."]}}